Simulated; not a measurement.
{"material": "amorphous As₁₅Ge₁₄Se₅₁Te₂₀", "family": "selector and phase-change alloys", "design": {"base": "Se", "second": "As", "second_percent": 15, "third": "Te", "third_percent": 20, "fourth": "Ge", "fourth_percent": 14}, "nominal_atomic_percent": {"As": 15.0, "Ge": 14.0, "Se": 51.0, "Te": 20.0}, "method": "A learned potential (a NEP) cooled 6 melts of about 100 atoms (starting temperature 1200 K) at 0.7 K/ps, under 0.3 GPa, and another, PET-MAD, annealed them. r²SCAN+rVV10 then relaxed each glass's atoms and volume at 0 K. The melts were cooled under a load, which was chosen to bring six trial glasses near their measured densities. So fast a quench leaves more disorder than a real glass has, and the composition may really crystallise or unmix. VASP then calculated the cells in r²SCAN+rVV10 at one k-point, without spin. A cell counts as relaxed if no force is over 0.15 eV/Å. A learned potential proposes how the ions follow a strain or a field, and directions in which it slides are pinned. That can leave one cell's modulus a fifth too high. The moduli are Voigt's averages, an upper bound. Neighbours are counted within 0.4 Å of the sum of their covalent radii but not across four-membered rings, and their means are over the atoms. The mean bond length averages each kind of bond's median. The formation energy is from the elements' crystals and molecules, whose runs had their own cutoff and k-meshes, with no correction. The electrons' responses are plain r²SCAN's. The spectrum is of independent electrons on a finer mesh, with the empty bands raised by HSE06's shift. Tauc's line is fitted where α is 100,000 to 400,000 per cm. The index is at 1550 nm, from that spectrum alone. The index leaves out the defects' absorption, below the Tauc gap or under 0.25 eV in r²SCAN. A nearly gapless cell's index can be a fifth from the others'.", "check_against_measurements": {"summary": "Against measurements on chalcogenide films and glasses, this method's mean error, and its root-mean-square error in a change, were: density 3% low and 4% (32 cases, and 1 with no value); Young's modulus 14% low and 20% (32 cases); index 7% high and 11% (18 cases); dielectric constant κ 4% high and 24% (8 cases, and 2 with no value); Tauc gap 22% low and 29% (27 cases). Over amorphous materials of all sorts, they were 1% high and 2% for 50 bond lengths, and 1% high and 13% for 53 coordination numbers. Between like materials the Tauc gap did no better than predicting no change. There were too few cases to judge dielectric constant κ. No formation energy or thermal conductivity was compared.", "properties": {"density": {"bar": "met", "least_change_taken_as_resolved": "10%"}, "Young's modulus": {"bar": "missed, with an error in a change of 20%, against a bar of 13% and 44% for predicting no change", "least_change_taken_as_resolved": "22%"}, "refractive index": {"bar": "missed, with an error in a change of 11%, against a bar of 3.5% and 22% for predicting no change", "least_change_taken_as_resolved": "13%"}, "mean bond length": {"bar": "missed, with an error in a change of 2.7% among films, against a bar of 2% and 22% for predicting no change", "least_change_taken_as_resolved": "4%"}, "mean coordination number": {"bar": "missed, with an error in a change of 13% (15% among films), against a bar of 10% and 69% for predicting no change", "least_change_taken_as_resolved": "17%"}}, "failed": {"Tauc gap, between like materials": "an error in a change of 29%, against a bar of 9% and 24% for predicting no change"}}, "remarks": ["Tauc's line is fitted to the cells' mean r²SCAN spectrum of independent electrons, raised by that much, where α is 100,000 to 400,000 cm⁻¹."], "density_g_per_cm3": {"mean": 4.63, "standard_error": 0.024, "cells": 6}, "youngs_modulus_gpa": {"mean": 15.272, "standard_error": 0.798, "cells": 6}, "refractive_index": {"mean": 2.926, "standard_error": 0.04, "cells": 4}, "static_dielectric_constant": {"mean": 11.303, "standard_error": 0.12, "cells": 3}, "tauc_gap_ev": {"mean": 1.24, "standard_error": 0.013, "cells": 4}, "mean_coordination": {"mean": 2.46, "standard_error": 0.011, "cells": 6}, "mean_bond_length_angstrom": {"mean": 2.472, "standard_error": 0.005, "cells": 6}, "formation_energy_ev_per_atom": {"mean": -0.071, "standard_error": 0.004, "cells": 6}, "reuss_lower_bound_on_youngs_modulus_gpa": 13.4, "neighbours": {"As": {"As": {"number": 0.2, "median_distance_angstrom": 2.514}, "Ge": {"number": 0.022, "median_distance_angstrom": 2.479}, "Se": {"number": 2.2, "median_distance_angstrom": 2.427}, "Te": {"number": 0.578, "median_distance_angstrom": 2.66}}, "Ge": {"As": {"number": 0.024, "median_distance_angstrom": 2.479}, "Se": {"number": 3.679, "median_distance_angstrom": 2.382}, "Te": {"number": 0.286, "median_distance_angstrom": 2.625}}, "Se": {"As": {"number": 0.647, "median_distance_angstrom": 2.427}, "Ge": {"number": 1.01, "median_distance_angstrom": 2.382}, "Se": {"number": 0.065, "median_distance_angstrom": 2.351}, "Te": {"number": 0.275, "median_distance_angstrom": 2.578}}, "Te": {"As": {"number": 0.433, "median_distance_angstrom": 2.66}, "Ge": {"number": 0.2, "median_distance_angstrom": 2.625}, "Se": {"number": 0.7, "median_distance_angstrom": 2.578}, "Te": {"number": 0.833, "median_distance_angstrom": 2.781}}}, "spectrum": {"note": "Near and below the gap it includes the defect states that so fast a quench leaves.", "photon_energy_ev": [0.2, 0.7, 1.2, 1.7, 2.2, 2.7, 3.2, 3.7, 4.2], "epsilon_2": [0.0, 0.0, 0.027, 1.75, 4.845, 7.382, 8.805, 9.081, 8.399]}, "notes_on_the_results": {"remarks": ["Cell 3 gave no response to a field. The electrons didn't reach self-consistency.", "HSE06's highest filled and lowest empty levels at Γ, which may be a defect's, lie 1.24, 1.55, 1.27, 1.45 eV apart in the cells. It puts the six levels on each side of the gap 0.48 eV further apart, on average, than r²SCAN does.", "The cells' own indices are 2.895, 2.833, 3.022, 2.953, and those cells' mean density is 4.604 g/cm³."]}, "run_times": ["melt and quench on a learned NEP in LAMMPS, and an anneal on PET-MAD-S 1.6, 6 runs (98 to 102 atoms): 1,187 to 1,801 s each on 4 vCPUs (AMD EPYC).", "r²SCAN+rVV10 relaxation in VASP, 6 runs (98 to 102 atoms): 503 to 2,281 s each on 16 vCPUs (AMD EPYC).", "r²SCAN response to a field in VASP, 3 runs (98 to 102 atoms): 1,247 to 2,367 s each on 16 vCPUs (AMD EPYC, Intel Xeon).", "r²SCAN+rVV10 force constants in VASP, 3 runs (98 to 102 atoms): 698 to 796 s each on 16 vCPUs (AMD EPYC).", "r²SCAN+rVV10 elastic constants in VASP, 6 runs (98 to 102 atoms): 961 to 2,645 s each on 16 vCPUs (AMD EPYC, Intel Xeon).", "HSE06 levels in VASP, 4 runs (98 to 102 atoms): 152 to 669 s each on 16 vCPUs (AMD EPYC, Intel Xeon).", "r²SCAN optical spectrum in VASP, 4 runs (98 to 102 atoms): 445 to 866 s each on 16 vCPUs (AMD EPYC, Intel Xeon).", "r²SCAN response to a field in VASP, with no result: 7,325 s on 16 vCPUs (AMD EPYC)."]}